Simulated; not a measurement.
{"formula": "LaRuAs2", "space_group": "I4/mmm", "property": "Mössbauer parameters", "of": {"nucleus": "99Ru"}, "method": {"name": "r²SCAN", "program": "dft", "known_error": "In our tests its isomer shifts missed 11 measured ones by 0.06 mm/s on average, of a range of 1.9."}, "notes": ["The parameters are for atoms at rest. Velocities are for the γ ray of 89.4 keV. The coupling is eQVzz, for the excited level's tabulated quadrupole moment Q of +231 mb (Stone, IAEA, INDC(NDS)-0833, 2021).", "The isomer shift is against Ru metal, from the density at the nucleus by a straight line that is fitted to the measured shifts of 11 sites. Four of those are complex ions, which we calculated in salts of our own choice. We haven't compared this nucleus's calculated couplings with measured ones."], "structure": {"cell": {"a": 4.157, "c": 19.964}, "sites": [["La", "4e", 0, 0, 0.1125], ["Ru", "4d", 0, 0.5, 0.25], ["As", "4c", 0, 0.5, 0], ["As", "4e", 0, 0, 0.3136]], "relaxed_in": "r²SCAN", "starting_structure": "a calculated one from the Alexandria database"}, "values": {"sites": {"Ru": {"isomer_shift_mm_per_s": -0.52, "quadrupole_coupling_mm_per_s": 0.26, "Vzz_1e21_V_per_m2": 3.42, "asymmetry": 0, "Vzz_axis": "along c"}}}, "ground_state": {"method": "r²SCAN", "program": "dft", "energy_above_hull_meV_per_atom": 76, "magnetic_order": "none"}, "notes_on_the_results": {"notes": ["By Löwdin's projections, Ru's d orbitals hold 7.51 electrons, and dxy + dx²−y² − (dxz + dyz)/2 − dz² is −0.22, with z along the axis of Vzz. These counts move charge from anions to cations, so they compare only between sites with like neighbours, and to about 0.03 electron. A positive imbalance makes Vzz more positive, but uneven p orbitals, which aren't counted, often outweigh it."]}, "run_times": {"this_property": ["r²SCAN single point with electric field gradients (8 atoms, 2,352 k-points): 15 s on 16 vCPUs (AMD EPYC).", "r²SCAN single point with electric field gradients (8 atoms, 1,125 k-points): 28 s on 4 vCPUs (AMD EPYC).", "r²SCAN single point (8 atoms, 576 k-points): 22 s on 4 vCPUs (AMD EPYC).", "Together these used 7.3 vCPU-minutes."]}}